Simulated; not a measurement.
{"formula": "Mg2MnTiN4", "space_group": "P2/m", "property": "relaxed structure and formation energy", "method": {"name": "r²SCAN", "program": "dft", "known_error": "On compounds other than oxides and halides in our tests, it missed measured formation enthalpies by 0.06 eV per atom and volumes by 1.6% on average. Its competing phases and elements may have used any of our builds. Put on one zero, their energies agreed within 0.13 meV per atom in nine of ten, but about one magnetic run in fifty ended in another state."}, "notes": ["A learned potential took the relaxation's first steps, and DFT finished it. No distortion of lower symmetry was looked for, except any that an order of spins or orbitals brings, so the crystal may be unstable against one.", "The hull is built from a list of measured and predicted phases of these elements, in the same method. Most of those were relaxed by a learned potential and then loosely by DFT, which in a few left the potential's cell as it was.", "In our tests the cohesive energies of 22 transition metals missed by 0.4 eV per atom on average, and a compound carries its elements' errors in proportion.", "A label such as Mg1 counts that element's sites, in the structure's order.", "Our list of phases has no other structure of this formula, so none was compared.", "Its gap is called direct or indirect in the zone of the magnetic cell, which is twice as large as the crystal's primitive cell and folds its bands.", "r²SCAN can choose the wrong magnetic order, or give one to a crystal that really has none."], "caution": "Some of these results are doubtful; see the notes after them.", "values": {"formation_energy_eV_per_atom": -1.188, "energy_above_hull_meV_per_atom": 22, "cohesive_energy_eV_per_atom": 5.0, "band_gap_eV": 0.7, "gap_is_direct": true, "least_direct_gap_eV": 0.7, "density_g_per_cm3": 4.57, "volume_Å3_per_atom": 9.42, "magnetic_order": "antiferromagnetic", "kind_of_order_is_decided_in_this_method": true, "net_moment_μB_per_formula_unit": 0.0, "dimensions_of_bonding": 3, "is_polar": false, "nearest_neighbours_Å": {"Mn–N": 2.04, "Ti–N": 2.06, "Mg–N": 2.16}, "neighbours": {"Mg1": "6 N (2 at 2.16 and 4 at 2.17 Å) [MgN₆ octahedron, angles 85 to 95°]", "Mg2": "6 N (2 at 2.18 and 4 at 2.20 Å) [MgN₆ octahedron, angles 85 to 95°]", "Mn": "6 N at 2.04 Å, 4 Ti at 2.96 Å and 2 Mn at 2.97 Å [MnN₆ octahedron, angles 86 to 94°]", "Ti": "6 N (4 at 2.06 and 2 at 2.07 Å), 4 Mn at 2.96 Å and 2 Ti at 2.97 Å [TiN₆ octahedron, angles 87 to 93°]", "N1": "2 Mn at 2.04 Å, 1 Ti at 2.07 Å and 3 Mg (1 at 2.16 and 2 at 2.20 Å)", "N2": "1 Mn at 2.04 Å, 2 Ti at 2.06 Å and 3 Mg (2 at 2.17 and 1 at 2.18 Å)"}, "shortest_distances_of_other_pairs_Å": {"Mg–Mg": 2.96, "Mg–Mn": 3.0, "Mg–Ti": 3.0}, "lowest_mixture_of_other_formulas": [{"formula": "MgMnN2", "space_group": "R-3m", "share_of_atoms": 0.5, "formation_energy_eV_per_atom": -0.854, "structure_is_from": "the Materials Project"}, {"formula": "MgTiN2", "space_group": "R-3m", "share_of_atoms": 0.5, "formation_energy_eV_per_atom": -1.564, "structure_is_from": "the Materials Project"}], "energy_above_that_mixture_meV_per_atom": 22}, "structure": {"cell": {"a": 5.114, "b": 2.974, "c": 5.246, "beta": 109.13}, "sites": [["Mg", "1a", 0, 0, 0], ["Mg", "1e", 0.5, 0.5, 0], ["Mn", "1f", 0, 0.5, 0.5], ["Ti", "1g", 0.5, 0, 0.5], ["N", "2m", 0.2368, 0, 0.7261], ["N", "2n", 0.2538, 0.5, 0.2706]], "relaxed_in": "r²SCAN", "before_relaxation": {"source": "a calculated one from the Alexandria database", "space_group": "P2/m", "cell": {"a": 5.143, "b": 2.996, "c": 5.288, "beta": 109.13}, "sites": [["Mg", "1a", 0, 0, 0], ["Mg", "1e", 0.5, 0.5, 0], ["Mn", "1f", 0, 0.5, 0.5], ["Ti", "1g", 0.5, 0, 0.5], ["N", "2m", 0.237, 0, 0.7263], ["N", "2n", 0.254, 0.5, 0.2704]]}}, "notes_on_the_results": {"notes": ["Through its 6 N, Mg1 shares edges with 6 Mg, 4 Mn and 2 Ti, and corners with 6 Ti. Through its 6 N, Mg2 shares edges with 6 Mg, 2 Mn and 4 Ti, and corners with 6 Mn. Through its 6 N, Mn shares edges with 6 Mg, 2 Mn and 4 Ti, and corners with 6 Mg. Through its 6 N, Ti shares edges with 6 Mg, 4 Mn and 2 Ti, and corners with 6 Mg.", "The formation energy is relative to hcp Mg, antiferromagnetic δ-Mn (lower in r²SCAN than its usual form), ω-Ti (lower in r²SCAN than its usual form) and N₂ molecules.", "Without a U, the gap in r²SCAN of a compound with moments on an open d shell can be several times too narrow."]}, "run_times": {"relaxation_and_ground_state": ["The learned potential PET-OMat, first guess at the structure, which DFT may not use (8 atoms): 10 s on 4 vCPUs (AMD EPYC).", "r²SCAN single point, 11 runs (8 atoms): from 6 s (240 k-points, spin-polarised, light settings) to 19 s (480 k-points, spin-polarised) on 4 vCPUs (AMD EPYC), summing to 1.7 min.", "r²SCAN single point, 11 runs (spin-polarised): from 5 s (16 atoms, 120 k-points, light settings) to 13 s (16 atoms, 240 k-points) on 16 vCPUs (AMD EPYC), summing to 1.7 min.", "r²SCAN relaxation, 3 runs (spin-polarised, 5 steps): from 7 s (16 atoms, 120 k-points) to 16 s (16 atoms, 240 k-points) on 16 vCPUs (AMD EPYC), summing to 34 s.", "r²SCAN single point with band energies, 2 runs (16 atoms, 240 k-points, spin-polarised): 19 s (bands at 5 k-points) and 28 s (bands at 241 k-points) on 16 vCPUs (AMD EPYC).", "Together these used 56 vCPU-minutes."]}}